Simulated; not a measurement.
{"material": "P6₃/mmc Ti₃Al(0001) on Fm-3m PrH₂(111)", "family": "joints between two conductors", "design": {"substrate": "PrH2", "film": "Ti3Al", "fit": 1}, "method": "One abrupt interface between two stoichiometric slabs in vacuum, at 0 K, with the film strained to the substrate. Indices are on the axes of each space group's standard setting. Each crystal was relaxed beforehand in r²SCAN+rVV10 in VASP. The learned potential PET-MAD ranked its faces and endings, and with D3 chose the arrangement, and but for magnetic metals and some other magnets set the film's thinning and inner displacements and each slab's far face, which DFT holds as they are. r²SCAN+rVV10 in our DFT code (PAW, 480 eV, dipole correction) relaxed up to 6 Å on each side of the interface, and the same atoms of each slab alone, for up to three pairs of endings. The values are those of the pair with the highest work of separation less the cost of its two cuts, which is the potential's less what the bare slabs gain in DFT.", "check_against_measurements": {"summary": "The works were compared with published values for 30 pairs. The 6 pairs of solid elements, whose values rest on estimated surface energies, were 0.27 J/m² off (root mean square), but the 24 of a metal on a carbide, nitride or boride, mostly measured as liquid drops and then raised by 28% (the median by which the solid metals' calculated surface energies exceed their liquids' measured surface tensions), were 1.3 J/m² too high on average, and their differences hardly beat predicting none (1.15 against 1.26 J/m²). The work functions of 41 faces, nearly all of elements, were 0.31 eV off, and 0.11 eV too low on average. Works between other compounds, and the distance, are unchecked. About a fifth of the library was added after this comparison: most of its magnets, ordered alloys and semimetals, every crystal of over 24 atoms, and those with Pr, Nd or a noble gas.", "properties": {"work of separation": {"bar": "missed, with an error in a change of 1.18 J/m², against a bar of 0.45 and 1.44 for predicting no change", "least_change_taken_as_resolved": "1.45 J/m²"}, "contact potential": {"bar": "missed, with an error in a change of 0.41 eV, against a bar of 0.30 and 0.82 for predicting no change", "least_change_taken_as_resolved": "0.45 eV"}}}, "warnings": ["The 4f electrons of Pr are held in the core, as for a trivalent atom, by pslibrary's PAW files with an added f projector that was set by agreement with VASP.", "Nothing tests how far the two crystals would react in time, or whether this interface could be grown. Other faces, endings or oxygen contents can give very different values."], "caution": "Some of these results are doubtful; see the notes after them.", "substrate": {"formula": "PrH2", "space_group": "Fm-3m", "lattice_lengths_A": [5.542, 5.542, 5.542], "face": "(111)", "cells_in_the_ending": 1, "outer_planes_before_relaxing": "H, Pr at 0.8 Å, H at 1.6 Å", "on_the_relaxed_bare_face": "each element's outermost atom lies at a depth of 0.0 Å for H and 0.9 Å for Pr", "bare_work_function_eV": 2.88}, "film": {"formula": "Ti3Al", "space_group": "P6_3/mmc", "lattice_lengths_A": [5.74, 5.74, 4.624], "face": "(0001)", "cells_in_the_ending": 1, "outer_planes_before_relaxing": "Ti₃Al, Ti₃Al at 2.3 Å", "on_the_relaxed_bare_face": "each element's outermost atom lies at a depth of 0.0 Å for Al and 0.1 Å for Ti", "note": "The lattice lengths are the unstrained crystal's, and the bare levels the strained film's.", "bare_work_function_eV": 4.26}, "fit": "4 cells of Ti₃Al(0001) on 9 of PrH₂(111), with [1-210] along [10-1], in 119.7 Å² and 188 atoms; the film is strained by +2.4% and +2.4% in the plane and −1.2% along its normal", "values": {"work_of_separation_J_per_m2": 2.17, "shortest_distance_across_A": 1.98, "contact_potential_eV": 1.38}, "standard_errors": {}, "definitions": {"work_of_separation_J_per_m2": "The energy to part the interface into two relaxed slabs, with the film still strained.", "shortest_distance_across_A": "The shortest distance between an atom of the substrate and one of the film.", "contact_potential_eV": "The film's work function less the substrate's, on the bare faces that join."}, "search": ["the learned potential PET-MAD, with D3's dispersion, relaxed 32 placings, and has a work of separation of 2.12 J/m² for this one", "PrH₂ ends, before relaxing and in one cell of its face, in H, Pr at 0.8 Å, H at 1.6 Å", "Ti₃Al ends, before relaxing and in one cell of its face, in Ti₃Al, Ti₃Al at 2.3 Å", "the potential has no spin, and was given La in place of Pr"], "other_endings": [], "bonding": "shortest distance across 1.98 Å (Ti–H, the film's atom first); contacts within 1.17 times their covalent radii and 0.7 Å of both atoms' shortest: Ti–H 10.0 per nm² at 1.98–2.13 Å, Al–Pr 5.0 per nm² at 3.11–3.51 Å", "structure": {"cell_A": [[11.755, 0.0, 0.0], [-5.878, 10.18, 0.0], [0.0, 0.0, 35.84]], "symbols": "H Pr H H Pr H H Pr H H Pr H H Pr H H Pr H H Pr H H Pr H H Pr H H Pr H H Pr H H Pr H H Pr H H Pr H H Pr H H Pr H H Pr H H Pr H H Pr H H Pr H H Pr H H Pr H H Pr H H Pr H H Pr H H Pr H H Pr H H Pr H H Pr H H Pr H H Pr H H Pr H H Pr H H Pr H H Pr H H Pr H Ti Ti Ti Al Ti Ti Ti Al Ti Ti Ti Al Ti Ti Ti Al Ti Ti Ti Al Ti Ti Ti Al Ti Ti Ti Al Ti Ti Ti Al Ti Ti Ti Al Ti Ti Ti Al Ti Ti Ti Al Ti Ti Ti Al Ti Ti Ti Al Ti Ti Ti Al Ti Ti Ti Al Ti Ti Ti Al Ti Ti Ti Al Ti Ti Ti Al Ti Ti Ti Al Ti Ti Ti Al", "substrate_atoms": 108, "positions_from_the_learned_potential_A": [[-0.0, 2.26, 6.54], [-1.96, 10.18, 7.48], [1.95, 1.13, 8.26], [3.92, 0.0, 9.83], [1.96, 1.13, 10.71], [0.0, 2.26, 11.56], [1.96, 1.13, 13.15], [-0.01, 2.27, 13.97], [-1.94, 10.17, 14.74], [-0.1, 2.32, 16.37], [0.06, 0.04, 17.18], [1.97, 1.13, 16.17], [-1.96, 5.66, 6.54], [1.96, 3.39, 7.48], [-0.01, 4.52, 8.26], [1.96, 3.39, 9.83], [0.0, 4.52, 10.71], [-1.96, 5.66, 11.56], [-0.0, 4.54, 13.15], [-1.95, 5.65, 14.02], [1.96, 3.41, 14.72], [-1.94, 5.66, 16.45], [-1.93, 3.38, 17.4], [0.13, 4.34, 18.17], [-3.92, 9.05, 6.54], [-0.0, 6.78, 7.48], [-1.97, 7.91, 8.26], [-0.0, 6.79, 9.83], [-1.96, 7.92, 10.71], [-3.92, 9.05, 11.56], [-1.95, 7.91, 13.15], [-3.91, 9.03, 13.98], [-0.0, 6.79, 14.85], [-3.91, 8.94, 16.38], [-3.9, 6.79, 17.39], [-2.03, 8.08, 18.16], [3.91, 2.26, 6.54], [1.96, 10.18, 7.48], [5.87, 1.13, 8.26], [7.84, 0.0, 9.83], [5.88, 1.13, 10.71], [3.92, 2.26, 11.56], [5.89, 1.13, 13.15], [3.95, 2.27, 13.97], [7.84, 0.01, 14.85], [4.04, 2.32, 16.37], [3.89, 0.04, 17.18], [5.72, 1.11, 18.16], [1.96, 5.66, 6.54], [5.88, 3.39, 7.48], [3.91, 4.52, 8.26], [5.88, 3.39, 9.83], [3.92, 4.52, 10.71], [1.96, 5.66, 11.56], [3.93, 4.54, 13.15], [1.97, 5.67, 13.99], [5.89, 3.4, 14.86], [1.97, 5.68, 16.43], [1.97, 3.35, 17.15], [3.82, 4.35, 18.17], [-0.0, 9.05, 6.54], [3.92, 6.78, 7.48], [1.95, 7.91, 8.26], [3.92, 6.79, 9.83], [1.96, 7.92, 10.71], [0.0, 9.05, 11.56], [1.96, 7.92, 13.14], [0.02, 9.04, 14.0], [3.93, 6.79, 14.85], [0.02, 9.04, 16.44], [-0.01, 6.77, 17.33], [1.97, 7.85, 18.98], [7.83, 2.26, 6.54], [5.88, 10.18, 7.48], [9.79, 1.13, 8.26], [11.75, 0.0, 9.83], [9.8, 1.13, 10.71], [7.84, 2.26, 11.56], [9.79, 1.13, 13.15], [7.85, 2.26, 14.02], [5.87, 10.18, 14.74], [7.85, 2.25, 16.45], [7.85, 0.02, 17.34], [9.99, 1.1, 18.16], [5.87, 5.66, 6.54], [9.79, 3.39, 7.48], [7.83, 4.52, 8.26], [9.8, 3.39, 9.83], [7.84, 4.52, 10.71], [5.88, 5.66, 11.56], [7.84, 4.53, 13.16], [5.89, 5.65, 14.02], [-1.96, 3.4, 14.86], [5.88, 5.66, 16.45], [5.88, 3.39, 17.4], [7.85, 4.46, 19.05], [3.91, 9.05, 6.54], [7.83, 6.78, 7.48], [5.87, 7.91, 8.26], [7.84, 6.79, 9.83], [5.88, 7.92, 10.71], [3.92, 9.05, 11.56], [5.88, 7.91, 13.15], [3.91, 9.04, 14.0], [-3.91, 6.78, 14.86], [3.92, 9.04, 16.44], [3.95, 6.77, 17.33], [5.97, 8.08, 18.15], [3.55, 3.54, 29.19], [6.29, 3.54, 29.19], [4.92, 1.16, 29.19], [4.92, 6.14, 29.3], [6.36, 5.31, 27.01], [3.47, 5.31, 27.0], [4.92, 7.82, 27.01], [4.92, 2.75, 26.94], [3.48, 3.59, 24.69], [6.36, 3.58, 24.69], [4.91, 1.09, 24.69], [4.92, 6.15, 24.69], [6.36, 5.32, 22.45], [3.48, 5.28, 22.4], [4.94, 7.82, 22.41], [4.88, 2.73, 22.42], [3.6, 3.64, 20.02], [6.42, 3.62, 20.36], [5.06, 1.18, 20.04], [4.95, 6.13, 20.23], [6.49, 8.63, 29.19], [-2.53, 8.63, 29.19], [7.86, 6.25, 29.19], [1.98, 1.05, 29.3], [3.42, 0.22, 27.01], [0.53, 0.22, 27.0], [1.98, 2.73, 27.01], [-3.9, 7.84, 26.94], [6.42, 8.68, 24.69], [-2.46, 8.67, 24.69], [7.85, 6.18, 24.69], [1.98, 1.06, 24.69], [3.4, 0.24, 22.31], [0.55, 0.24, 22.31], [1.98, 2.71, 22.31], [-3.9, 7.89, 22.42], [6.41, 8.55, 20.04], [-2.46, 8.55, 20.04], [7.86, 6.13, 20.34], [1.98, 1.07, 19.94], [9.43, 3.54, 29.19], [0.41, 3.54, 29.19], [10.8, 1.16, 29.19], [-0.96, 6.14, 29.3], [0.49, 5.31, 27.01], [-2.41, 5.31, 27.0], [-0.96, 7.82, 27.01], [-0.96, 2.75, 26.94], [9.36, 3.59, 24.69], [0.48, 3.58, 24.69], [10.79, 1.09, 24.69], [-0.96, 6.15, 24.69], [0.47, 5.29, 22.4], [-2.41, 5.32, 22.45], [-0.99, 7.82, 22.41], [-0.92, 2.73, 22.42], [9.29, 3.62, 20.36], [0.35, 3.64, 20.02], [10.65, 1.18, 20.04], [-1.01, 6.13, 20.23], [0.62, 8.63, 29.19], [3.35, 8.63, 29.19], [1.98, 6.25, 29.19], [7.86, 1.05, 29.3], [9.3, 0.22, 27.01], [6.41, 0.22, 27.0], [7.86, 2.73, 27.01], [1.98, 7.84, 26.94], [0.54, 8.68, 24.69], [3.42, 8.67, 24.69], [1.97, 6.18, 24.69], [7.86, 1.06, 24.69], [9.32, 0.24, 22.41], [6.38, 0.24, 22.41], [7.85, 2.71, 22.46], [1.98, 7.84, 22.44], [0.55, 8.67, 20.23], [3.4, 8.67, 20.23], [1.97, 6.2, 20.23], [7.85, 1.09, 20.26]], "relaxed_positions_A": [[-0.0, 2.26, 6.54], [-1.96, 10.18, 7.48], [1.95, 1.13, 8.26], [3.92, 0.0, 9.83], [1.96, 1.13, 10.71], [0.0, 2.26, 11.56], [1.96, 1.13, 13.09], [-0.02, 2.27, 13.87], [-1.95, 10.17, 14.66], [-0.09, 2.3, 16.24], [0.06, 0.01, 17.03], [1.96, 1.11, 16.16], [-1.96, 5.66, 6.54], [1.96, 3.39, 7.48], [-0.01, 4.52, 8.26], [1.96, 3.39, 9.83], [0.0, 4.52, 10.71], [-1.96, 5.66, 11.56], [-0.0, 4.53, 13.11], [-1.96, 5.65, 13.96], [1.96, 3.39, 14.66], [-1.94, 5.65, 16.4], [-1.9, 3.35, 17.16], [0.1, 4.35, 17.97], [-3.92, 9.05, 6.54], [-0.0, 6.78, 7.48], [-1.97, 7.91, 8.26], [-0.0, 6.79, 9.83], [-1.96, 7.92, 10.71], [-3.92, 9.05, 11.56], [-1.95, 7.9, 13.11], [-3.92, 9.02, 13.87], [-0.01, 6.77, 14.76], [-3.92, 8.93, 16.24], [-3.92, 6.84, 17.17], [-2.05, 8.06, 17.96], [3.91, 2.26, 6.54], [1.96, 10.18, 7.48], [5.87, 1.13, 8.26], [7.84, 0.0, 9.83], [5.88, 1.13, 10.71], [3.92, 2.26, 11.56], [5.89, 1.12, 13.11], [3.93, 2.26, 13.87], [7.84, 0.0, 14.76], [4.01, 2.3, 16.23], [3.86, 0.01, 17.04], [5.69, 1.12, 17.96], [1.96, 5.66, 6.54], [5.88, 3.39, 7.48], [3.91, 4.52, 8.26], [5.88, 3.39, 9.83], [3.92, 4.52, 10.71], [1.96, 5.66, 11.56], [3.93, 4.53, 13.11], [1.96, 5.67, 13.94], [5.87, 3.38, 14.73], [1.96, 5.66, 16.38], [1.96, 3.31, 17.04], [3.82, 4.35, 17.97], [-0.0, 9.05, 6.54], [3.92, 6.78, 7.48], [1.95, 7.91, 8.26], [3.92, 6.79, 9.83], [1.96, 7.92, 10.71], [0.0, 9.05, 11.56], [1.96, 7.91, 13.1], [0.02, 9.03, 13.94], [3.92, 6.78, 14.75], [0.02, 9.03, 16.37], [-0.03, 6.76, 17.18], [1.97, 7.88, 18.84], [7.83, 2.26, 6.54], [5.88, 10.18, 7.48], [9.79, 1.13, 8.26], [11.75, 0.0, 9.83], [9.8, 1.13, 10.71], [7.84, 2.26, 11.56], [9.78, 1.12, 13.11], [7.84, 2.26, 13.96], [5.87, 10.17, 14.66], [7.84, 2.23, 16.4], [7.84, 0.02, 17.18], [9.98, 1.11, 17.97], [5.87, 5.66, 6.54], [9.79, 3.39, 7.48], [7.83, 4.52, 8.26], [9.8, 3.39, 9.83], [7.84, 4.52, 10.71], [5.88, 5.66, 11.56], [7.83, 4.52, 13.12], [5.88, 5.65, 13.96], [-1.95, 3.38, 14.74], [5.86, 5.65, 16.4], [5.81, 3.34, 17.16], [7.85, 4.5, 18.88], [3.91, 9.05, 6.54], [7.83, 6.78, 7.48], [5.87, 7.91, 8.26], [7.84, 6.79, 9.83], [5.88, 7.92, 10.71], [3.92, 9.05, 11.56], [5.87, 7.9, 13.11], [3.9, 9.03, 13.94], [-3.92, 6.79, 14.73], [3.9, 9.03, 16.37], [3.95, 6.76, 17.18], [5.97, 8.06, 17.97], [3.54, 3.58, 29.02], [6.28, 3.58, 29.02], [4.91, 1.21, 29.01], [4.91, 6.18, 29.12], [6.35, 5.36, 26.83], [3.46, 5.36, 26.83], [4.91, 7.86, 26.83], [4.91, 2.8, 26.76], [3.47, 3.63, 24.52], [6.35, 3.62, 24.51], [4.9, 1.13, 24.51], [4.91, 6.19, 24.51], [6.36, 5.35, 22.27], [3.48, 5.31, 22.24], [4.96, 7.87, 22.24], [4.85, 2.76, 22.25], [3.61, 3.7, 19.83], [6.4, 3.65, 20.18], [5.03, 1.22, 19.83], [4.92, 6.18, 20.09], [6.48, 8.67, 29.02], [-2.54, 8.67, 29.02], [7.85, 6.3, 29.01], [1.97, 1.09, 29.12], [3.41, 0.27, 26.83], [0.52, 0.27, 26.83], [1.97, 2.77, 26.83], [-3.91, 7.89, 26.76], [6.41, 8.72, 24.52], [-2.47, 8.71, 24.51], [7.84, 6.22, 24.51], [1.97, 1.1, 24.51], [3.41, 0.27, 22.14], [0.53, 0.27, 22.14], [1.97, 2.77, 22.14], [-3.91, 7.96, 22.25], [6.42, 8.57, 19.83], [-2.48, 8.57, 19.83], [7.85, 6.17, 20.19], [1.96, 1.1, 19.76], [9.42, 3.58, 29.02], [0.4, 3.58, 29.02], [10.79, 1.21, 29.01], [-0.97, 6.18, 29.12], [0.48, 5.36, 26.83], [-2.42, 5.36, 26.83], [-0.97, 7.86, 26.83], [-0.97, 2.8, 26.76], [9.35, 3.63, 24.52], [0.47, 3.62, 24.51], [10.78, 1.13, 24.51], [-0.97, 6.19, 24.51], [0.46, 5.31, 22.24], [-2.42, 5.35, 22.28], [-1.01, 7.87, 22.24], [-0.92, 2.76, 22.25], [9.29, 3.66, 20.19], [0.32, 3.7, 19.83], [10.65, 1.23, 19.83], [-0.99, 6.18, 20.09], [0.61, 8.67, 29.02], [3.34, 8.67, 29.02], [1.97, 6.3, 29.01], [7.85, 1.09, 29.12], [9.29, 0.27, 26.83], [6.4, 0.27, 26.83], [7.85, 2.77, 26.83], [1.97, 7.89, 26.76], [0.53, 8.72, 24.52], [3.41, 8.71, 24.51], [1.96, 6.22, 24.51], [7.85, 1.1, 24.51], [9.32, 0.3, 22.24], [6.37, 0.3, 22.24], [7.85, 2.78, 22.28], [1.97, 7.89, 22.28], [0.53, 8.71, 20.09], [3.42, 8.72, 20.09], [1.97, 6.22, 20.09], [7.85, 1.11, 20.1]], "largest_force_eV_per_A": 0.053}, "notes_on_the_results": {"warnings": ["The joined cell has rearranged, moving an atom of H in PrH₂ by 1.8 Å, and another search could end elsewhere."]}, "run_times": ["structure search with the learned potential PET-MAD and D3 (188 atoms): 389 s on 16 vCPUs (AMD EPYC).", "r²SCAN+rVV10 relaxation of a slab in our DFT code, 3 runs (80 to 188 atoms): 108 to 557 s each on 16 vCPUs (AMD EPYC).", "r²SCAN+rVV10 single point of a slab in our DFT code, 3 runs (80 to 188 atoms): 76 to 397 s each on 16 vCPUs (AMD EPYC)."]}